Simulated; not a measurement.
{"material": "amorphous Co₆₄B₂₆Si₁₀", "nominal_atomic_percent": {"B": 26.0, "Co": 64.0, "Si": 10.0}, "how_its_cells_were_made": "The learned potential PET-OMat-S 1.0 cooled 4 melts of about 100 atoms (starting temperature 2400 to 2800 K) at 67 to 77 K/ps, with its pressure corrected to DFT's, to 45% of their starting temperature, and then to 300 K in a few ps. VASP, in r²SCAN at one k-point, with collinear spin from a ferromagnetic start, then relaxed each glass's atoms and volume at 0 K. So fast a quench leaves more disorder than a real glass has, and the composition may really crystallise or unmix.", "cell": "Number 3 of 4. One cell's values scatter about the glass's.", "atoms_in_the_cell": {"B": 26, "Co": 64, "Si": 10}, "structure": {"method": "A learned potential's quench, relaxed in r²SCAN by VASP.", "cubic_cell_side_angstrom": 9.793, "positions_angstrom": {"B": [[2.1, 9.23, 7.01], [0.17, 2.57, 5.44], [3.8, 4.47, 6.12], [4.94, 8.46, 5.69], [8.85, 7.73, 3.75], [9.37, 2.68, 0.92], [2.13, 0.58, 0.1], [7.27, 0.66, 2.85], [3.19, 1.43, 1.63], [4.89, 3.05, 3.48], [6.07, 9.0, 2.64], [1.53, 9.39, 5.14], [9.3, 4.53, 3.17], [1.96, 5.97, 3.76], [5.9, 2.03, 9.74], [3.47, 6.73, 4.22], [7.44, 4.51, 6.79], [7.67, 3.88, 3.27], [4.54, 1.32, 6.97], [1.59, 3.06, 8.16], [1.07, 4.64, 7.47], [4.12, 4.3, 9.58], [9.63, 7.61, 2.13], [0.56, 4.34, 5.8], [9.52, 9.17, 4.97], [9.18, 8.64, 0.76]], "Co": [[2.98, 4.64, 8.01], [3.81, 4.74, 3.97], [7.09, 8.53, 4.38], [6.3, 0.18, 0.91], [6.92, 2.38, 1.72], [7.65, 8.01, 1.96], [5.51, 6.51, 3.46], [6.3, 8.03, 7.0], [8.53, 3.9, 5.06], [0.55, 0.78, 6.57], [7.03, 6.22, 8.26], [9.18, 9.65, 3.01], [1.15, 6.45, 8.29], [8.38, 1.18, 5.03], [0.08, 5.98, 4.59], [6.24, 0.76, 8.11], [0.76, 4.33, 9.71], [8.66, 0.75, 0.96], [2.66, 2.72, 9.79], [0.96, 1.3, 4.23], [0.65, 9.11, 8.74], [5.47, 4.63, 7.33], [7.8, 5.98, 3.43], [9.02, 2.43, 2.97], [8.2, 9.18, 6.53], [5.84, 0.48, 5.6], [9.46, 3.14, 7.34], [4.72, 6.29, 8.99], [9.11, 5.54, 6.82], [1.07, 7.93, 3.74], [4.62, 2.78, 5.55], [6.67, 2.39, 4.15], [3.24, 0.77, 5.44], [2.19, 5.65, 5.83], [5.25, 7.59, 1.35], [4.19, 0.8, 9.59], [5.1, 1.02, 3.03], [7.75, 8.74, 9.16], [6.15, 4.19, 9.77], [1.32, 8.82, 1.34], [4.25, 5.37, 1.42], [0.67, 7.91, 6.31], [6.82, 2.59, 6.63], [1.21, 3.87, 3.93], [0.52, 1.76, 9.22], [1.18, 1.52, 1.82], [7.82, 2.55, 9.3], [4.53, 8.58, 3.78], [3.02, 8.26, 9.45], [8.4, 4.38, 1.39], [3.03, 2.38, 3.51], [2.57, 1.21, 7.87], [4.72, 6.4, 5.8], [2.95, 8.1, 5.5], [9.1, 6.66, 0.3], [4.15, 9.21, 7.36], [5.99, 4.43, 2.53], [4.61, 2.75, 8.28], [0.76, 5.77, 2.15], [4.57, 2.87, 1.38], [2.98, 7.18, 2.33], [2.13, 3.03, 6.18], [2.56, 9.78, 3.2], [6.17, 4.59, 4.97]], "Si": [[3.91, 9.25, 1.54], [5.43, 8.53, 9.1], [8.57, 0.92, 8.05], [7.31, 6.47, 5.69], [3.11, 7.05, 7.48], [6.87, 6.13, 0.91], [8.91, 7.45, 7.85], [2.37, 4.0, 1.89], [8.44, 4.65, 8.88], [2.33, 6.12, 0.35]]}}, "density": {"method": "The volume that VASP's r²SCAN gave after the learned potential's quench.", "known_error": "Against 31 measured amorphous metals it was 3% high on average, and its root-mean-square error in a change was 9%.", "g_per_cm3": 7.66}}